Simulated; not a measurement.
{"formula": "AgBi2Se3F", "space_group": "P2_1/m", "property": "spin–orbit splittings at the band edges", "method": {"name": "r²SCAN with spin–orbit coupling", "program": "dft", "known_error": "In our tests on 11 semiconductors with no atom heavier than tellurium, r²SCAN's split-off energies were typically 5% under the measured ones (in Carrier and Wei, arXiv:cond-mat/0403409), while its gaps are usually too narrow, and its spin splittings have had only one test against measurement (Sakano et al., arXiv:1205.3005)."}, "notes": ["The bands, and so the gap, were made self-consistent with spin–orbit coupling, with no atom moved.", "The crystal has an inversion, which with time reversal keeps every level twofold, so no band's spins are split.", "Coordinates of k are in the reciprocal axes of the conventional cell.", "The remaining notes are on the crystal's structure and ground state.", "The ground state's two gaps alone don't show whether spin–orbit coupling has inverted the bands.", "r²SCAN puts Cu's and Ag's filled d levels too high, so such a compound's gap is typically 0.6 to 1.1 eV too narrow, and can close.", "With spin–orbit coupling a gap in r²SCAN is usually too narrow, unless the bands are inverted, so it needn't be nearer the real one than the gap without."], "caution": "Some of these results are doubtful; see the notes after them.", "values": {"r²SCAN_gap_without_the_coupling_eV": 0.94, "r²SCAN_gap_with_the_coupling_eV": 0.42, "valence_top_at": "near k = (0.5, 0.2, 0)", "conduction_bottom_at": "near k = (0.12, 0, 0.38)", "valence_spin_splitting_meV": 0, "valence_spin_splitting_coefficient_α_eV_Å": 0, "conduction_spin_splitting_meV": 0, "conduction_spin_splitting_coefficient_α_eV_Å": 0}, "structure": {"cell": {"a": 6.891, "b": 4.184, "c": 12.413, "beta": 104.92}, "sites": [["Ag", "2e", -0.0389, 0.25, 0.3668], ["Bi", "2e", 0.2254, 0.25, 0.9384], ["Bi", "2e", 0.4481, 0.25, 0.3461], ["Se", "2e", 0.0752, 0.25, 0.1481], ["Se", "2e", 0.3115, 0.25, 0.7233], ["Se", "2e", 0.7596, 0.25, 0.5522], ["F", "2e", 0.609, 0.25, 1.0165]], "relaxed_in": "r²SCAN", "starting_structure": "a calculated one from the Open Quantum Materials Database"}, "ground_state": {"method": "r²SCAN", "program": "dft", "energy_above_hull_meV_per_atom": 56, "magnetic_order": "none"}, "notes_on_the_results": {"notes": ["In so narrow a gap the coupling may have inverted the bands, which this calculation doesn't check.", "Without the coupling, neither edge is a threefold level that lies clear of the other bands, so no split-off energy is given.", "The remaining notes are on the crystal's structure and ground state.", "The crystal's relaxation moved far from the starting structure."]}, "run_times": {"this_property": ["r²SCAN+SOC single point with band energies (14 atoms, 48 k-points, with a search for the band edges over many further k-points): 36 s on 16 vCPUs (AMD EPYC)."]}}